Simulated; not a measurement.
{"step": "CH3NH2* → CH3* + NH2*", "face": "NiSi₂(111)", "about": "Part of a network of reactions for the thermal atomic layer deposition of NiSi2 on itself. The slab was cut from the crystal at rev-vdW-DF2's lattice (a = 5.437 Å), and is 10.9 Å thick, with its lowest 50% of atoms held and Si outermost. In rev-vdW-DF2 it had the lowest surface energy of 18 endings of 9 low-index faces that aren't polar, each in its smallest cell, at chemical potentials midway between those of the film's equilibria with its two neighbouring solids. In rev-vdW-DF2's tests of this slab with Cl, CO and an adatom, a finer k-mesh than the energies' moved an energy of adsorption by up to 0.02 eV (2.5%), a wider cell (where the site was the same) by 0.009 eV (1.1%), and more held layers by 0.01 eV (1.2%), where the percentages are of those energies' mean size.", "method": "Plane-wave PAW DFT in our DFT code. rev-vdW-DF2 made the structures and vibrations, from starts that learned potentials proposed, and r²SCAN+rVV10, optB88-vdW and RPBE are single points on those structures. optB88-vdW is close kin to rev-vdW-DF2, so their agreement shows little, and RPBE has no dispersion, so it binds large fragments too weakly. A star marks what is adsorbed. Each fragment is alone in its cell on a clean face, where a film that grows is crowded and rough. Energies are electronic, with no zero-point energy unless they say so. The slab is Ni36Si72, with its lowest 54 atoms held, in a cell of 1.15 nm² by 27.5 Å, with a dipole correction. Its k-mesh is 2×2 shifted for structures and 3×3 shifted for energies, which are extrapolated from a Gaussian smearing of 0.2 eV. Each energy had a search for lower electronic states. rev-vdW-DF2's also tested for a magnet, and the other methods have spin only where it found one. Wavenumbers are with the slab held still, so by the reduced mass the stretch of a bond to one of its atoms is too low, by up to about half where that atom is much the lighter. Reactants and products are each at their lowest found, and apart, from runs that aren't among those timed here. Free molecules and solids were relaxed in rev-vdW-DF2 too, in cells and meshes of their own, and each method has one cutoff for them and the slab. Atoms count as bonded within 1.22 times the sum of their covalent radii plus 0.1 Å, and hollows of different stacking aren't told apart.", "search": "The learned potential PET-MAD began 18 scans and 40 guesses with the bonds half made, and refined the lowest, which it also tried at 24 other places. Another learned potential climbed from 32 copies of the lowest tops. DFT tried 2 of the lowest paths, and a lower one may exist. Moves between sites and conformers are taken to be faster than the step. One calculator jumped between all these structures, which is the likely cause of any warning on its trajectory's energy.", "known_errors": ["Against 15 barriers of small molecules on Ru, Rh, Ir and NiAl, derived from measurements (three are those of functionals that match molecular beams, one of them RPBE), the mean absolute error was 0.41 eV (46% of the mean size) in rev-vdW-DF2, 0.50 (55%) in r²SCAN+rVV10, 0.35 (39%) in optB88-vdW and 0.16 (18%) in RPBE. On average rev-vdW-DF2 put the 7 from the gas 0.56 eV (77%) too low, the 5 splittings on the surface 0.29 eV (31%) too low and the 3 recombinations 0.28 eV (22%) too high. In rev-vdW-DF2, 29 differences between them of over 0.2 eV (0.87 on average) were 58% off, and 86% had the right sign. So rev-vdW-DF2 missed our pass mark (0.2 eV and 25%, with differences under 50% off and 85% right in sign). RPBE met it. Trends between faces are barely tested. No measured case had a halogen, a precursor or a large ligand, or was on Mo or a silicide.", "A random 162 steps were searched again on PET-MAD alone, about three times as hard and from another seed. In rev-vdW-DF2 its top was over 0.1 eV lower (about 14% of a typical barrier) in 24, and that much higher in 11. Only 10 of the lower ones were converged saddles that lead to the products, and those were at most 0.5 eV lower.", "As a test of the program alone, VASP made r²SCAN+rVV10 single points on the same structures for 1099 steps of smaller fragments without spin. Its barriers differed from our DFT code's by a mean 0.004 eV (0.6% of their mean size), and by at most 0.03."], "outcome": "The top is a saddle that was converged on DFT's forces, with a negative curvature along its mode. DFT relaxations from its two sides gave the structures before and after it. Those could stop at 0.05 eV/Å, so either may be a shelf and no true minimum.", "top_above_the_reactants_eV": {"rev-vdW-DF2": 1.76, "r²SCAN+rVV10": 1.89, "optB88-vdW": 1.7, "RPBE": 1.83, "range": "0.19 eV, 11% of their mean size (0.19 eV without RPBE)"}, "top_above_the_free_molecule_eV": {"rev-vdW-DF2": 0.68, "r²SCAN+rVV10": 0.63, "optB88-vdW": 0.63, "RPBE": 1.34, "range": "0.71 eV, 87% of their mean size (0.05 eV without RPBE)", "signs": "agree"}, "reaction_energy_eV": {"rev-vdW-DF2": -0.97, "r²SCAN+rVV10": -1.15, "optB88-vdW": -1.05, "RPBE": -1.01, "range": "0.18 eV, 17% of their mean size (0.18 eV without RPBE)", "signs": "agree"}, "rates": {"about": "By transition-state theory, at kT/h over the highest in free energy of the top and the two sides, with no tunnelling, diffusion or count of equivalent paths. Where two fragments meet, a constant is per site, and is to be multiplied by both coverages. The adsorbate's atoms vibrate harmonically on a rigid slab, with imaginary modes and those under 50 cm⁻¹ raised to that, which understates the entropy of what is loosely bound.", "°C": [200, 300, 400], "forward": {"rev-vdW-DF2_zero_point_change_to_the_top_eV": -0.15, "rev-vdW-DF2_prefactor_over_the_top_at_300_°C_per_s": "2.4e+12", "log10_rate_constant_per_s": {"rev-vdW-DF2": [-4.8, -1.7, 0.5], "r²SCAN+rVV10": [-6.2, -2.9, -0.5], "optB88-vdW": [-4.2, -1.3, 0.9], "RPBE": [-5.6, -2.4, -0.1], "range": [2.0, 1.6, 1.4], "range_without_RPBE": [2.0, 1.6, 1.4]}}, "backward": {"rev-vdW-DF2_zero_point_change_to_the_top_eV": 0.01, "rev-vdW-DF2_prefactor_over_the_top_at_300_°C_per_s": "1.1e+12", "log10_rate_constant_per_s": {"rev-vdW-DF2": [-17.2, -12.1, -8.5], "r²SCAN+rVV10": [-20.4, -14.8, -10.8], "optB88-vdW": [-17.4, -12.3, -8.7], "RPBE": [-18.4, -13.1, -9.4], "range": [3.2, 2.7, 2.3], "range_without_RPBE": [3.2, 2.7, 2.3]}}, "from_the_gas": {"about": "Of an ideal gas that is trapped at every collision, and then either leaves or takes this step, on 15 sites a nm².", "collisions_per_site_and_s_at_10_Pa": [14000.0, 13000.0, 12000.0], "log10_chance_per_collision": {"rev-vdW-DF2": [-10.9, -9.5, -8.6], "r²SCAN+rVV10": [-10.3, -9.1, -8.2], "optB88-vdW": [-10.3, -9.1, -8.2], "RPBE": [-17.8, -15.3, -13.5], "range": [7.5, 6.2, 5.3], "range_without_RPBE": [0.6, 0.4, 0.4]}}}, "in_rev-vdW-DF2": {"apart": {"CH3NH2*": "N to 1 Si", "CH3*": "C to 1 Si", "NH2*": "N to 1 Si"}, "along_the_path": {"before": {"eV_against_the_top_on_the_structures_mesh": -1.78, "parting_C1–N5_Å": 1.49, "bonded": "N to 1 Si"}, "top": {"eV_against_the_top_on_the_structures_mesh": 0.0, "parting_C1–N5_Å": 2.19, "bonded": "N to 1 Si"}, "after": {"eV_against_the_top_on_the_structures_mesh": -2.67, "parting_C1–N5_Å": 3.75, "bonded": "C to 1 Si; N to 1 Si"}}, "at_the_top": {"bonds_to_the_slab_Å": {"N5–Si(s)": [1.82]}, "own_bonds_Å": {"C1–H2": 1.08, "C1–H3": 1.08, "C1–H4": 1.09, "N5–H6": 1.03, "N5–H7": 1.03}, "bader_charge_e": -0.42, "bader_charges_e": {"C1": -0.08, "H2": 0.06, "H3": 0.08, "H4": 0.05, "N5": -1.3, "H6": 0.38, "H7": 0.38}, "work_function_eV": {"clean": 4.74, "with_it": 4.05}, "largest_move_of_a_slab_atom_Å": 0.08, "wavenumbers_cm-1": "526i 114 150 159 173 327 452 494 677 701 796 854 868 1311 1384 1491 2995 3154 3242 3338 3443", "structure_Å": "C1 0.00 0.00 2.22; H2 0.07 -0.84 1.54; H3 -0.03 1.03 1.91; H4 -0.24 -0.24 3.27; N5 2.15 0.18 1.83; H6 2.45 1.05 2.29; H7 2.62 -0.62 2.26; Si(s) 2.19 0.21 0.02"}}, "notes": ["No barrier was sought between the gas and its adsorbed state."], "run_times": ["a search for a fragment's poses with the learned potential PET-MAD (115 atoms): 350 s on 16 vCPUs (AMD EPYC).", "a search for a step's saddles with the learned potential PET-MAD (115 atoms): 1,414 s on 16 vCPUs (AMD EPYC).", "rev-vdW-DF2 search for a saddle and its ends in our DFT code, with the learned potential PET-MAD choosing the steps (115 atoms): 925 s on 16 vCPUs (AMD EPYC).", "rev-vdW-DF2 relaxation of a slab in our DFT code (108 atoms): 33 s on 16 vCPUs (AMD EPYC).", "rev-vdW-DF2 single point on a slab in our DFT code, with a search for lower electronic states, 3 runs (108 to 115 atoms): 26 to 329 s each on 16 vCPUs (AMD EPYC).", "r²SCAN+rVV10 single point on a slab in our DFT code, with a search for lower electronic states, 2 runs (108 to 115 atoms): 128 to 286 s each on 16 vCPUs (AMD EPYC, Intel Xeon).", "optB88-vdW single point on a slab in our DFT code, with a search for lower electronic states, 2 runs (108 to 115 atoms): 44 to 47 s each on 16 vCPUs (AMD EPYC).", "RPBE single point on a slab in our DFT code, with a search for lower electronic states, 2 runs (108 to 115 atoms): 45 to 64 s each on 16 vCPUs (AMD EPYC).", "searches for saddles and their ends with a learned potential, and not DFT (115 atoms): 29 s on one shared H100.", "rev-vdW-DF2 force constants of an adsorbate by finite differences in our DFT code, 2 runs (115 atoms): 320 to 512 s each on 16 vCPUs (AMD EPYC)."]}